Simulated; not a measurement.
{"formula": "RbCdSbS3", "space_group": "P2_1/m", "property": "relaxed structure and formation energy", "method": {"name": "r²SCAN+rVV10", "program": "dft"}, "notes": ["A learned potential took the relaxation's first steps, and DFT finished it. No distortion of lower symmetry was looked for, except any that an order of spins or orbitals brings, so the crystal may be unstable against one.", "The values with spin–orbit coupling rest on a further run, with no atom moved. All the others leave it out.", "The hull is built from a list of measured and predicted phases of these elements, in the same method. Most of those were relaxed by a learned potential and then loosely by DFT, which in a few left the potential's cell as it was.", "A label such as S1 counts that element's sites, in the structure's order.", "The formation energy is relative to bcc Rb, hcp Cd, rhombohedral Sb and orthorhombic S₈.", "Our list of phases has no other structure of this formula, so none was compared.", "The gap in r²SCAN+rVV10 is typically 20 to 30% too narrow, by our tests."], "values": {"formation_energy_eV_per_atom": -0.78, "energy_above_hull_meV_per_atom": 63, "cohesive_energy_eV_per_atom": 3.14, "band_gap_eV": 1.86, "gap_is_direct": false, "least_direct_gap_eV": 1.92, "density_g_per_cm3": 3.88, "volume_Å3_per_atom": 29.67, "magnetic_order": "none", "formation_energy_with_spin_orbit_eV_per_atom": -0.775, "band_gap_with_spin_orbit_eV": 1.8, "least_direct_gap_with_spin_orbit_eV": 1.86, "dimensions_of_bonding": 3, "is_polar": false, "nearest_neighbours_Å": {"Sb–S": 2.43, "Cd–S": 2.52, "Rb–S": 3.35}, "neighbours": {"Rb": "7 S (4 at 3.35, 1 at 3.39 and 2 at 3.53 Å)", "Cd": "4 S (2 at 2.52, 1 at 2.55 and 1 at 2.65 Å) [CdS₄ tetrahedron, angles 102 to 117°]", "Sb": "5 S (1 at 2.43, 2 at 2.72 and 2 at 2.86 Å) [SbS₅ square pyramid]", "S1": "1 Cd at 2.55 Å, 2 Sb at 2.72 Å and 3 Rb (1 at 3.39 and 2 at 3.53 Å)", "S2": "3 Sb (1 at 2.43 and 2 at 2.86 Å) and 2 Rb at 3.35 Å", "S3": "3 Cd (2 at 2.52 and 1 at 2.65 Å) and 2 Rb at 3.35 Å"}, "shortest_distances_of_other_pairs_Å": {"Cd–Cd": 3.25, "Cd–Sb": 3.66, "Sb–Sb": 3.9, "Rb–Cd": 3.93}, "lowest_mixture_of_other_formulas": [{"formula": "RbSbS2", "space_group": "P-1", "share_of_atoms": 0.667, "formation_energy_eV_per_atom": -0.873, "structure_is_from": "the Materials Project"}, {"formula": "CdS", "space_group": "P6_3mc", "share_of_atoms": 0.333, "formation_energy_eV_per_atom": -0.786, "structure_is_from": "the Materials Project"}], "energy_above_that_mixture_meV_per_atom": 63}, "structure": {"cell": {"a": 9.066, "b": 4.074, "c": 9.857, "beta": 102.08}, "sites": [["Rb", "2e", 0.1706, 0.25, 0.2165], ["Cd", "2e", 0.1071, 0.25, 0.6052], ["Sb", "2e", 0.647, 0.25, 0.1327], ["S", "2e", 0.154, 0.25, 0.8695], ["S", "2e", 0.5772, 0.25, 0.8805], ["S", "2e", 0.8106, 0.25, 0.5106]], "relaxed_in": "r²SCAN+rVV10", "before_relaxation": {"source": "a calculated one from the Alexandria database", "space_group": "P2_1/m", "cell": {"a": 9.374, "b": 4.125, "c": 10.025, "beta": 101.97}, "sites": [["Rb", "2e", 0.1715, 0.25, 0.213], ["Cd", "2e", 0.1081, 0.25, 0.6033], ["Sb", "2e", 0.6421, 0.25, 0.132], ["S", "2e", 0.1644, 0.25, 0.8657], ["S", "2e", 0.5774, 0.25, 0.8821], ["S", "2e", 0.8179, 0.25, 0.5163]]}}, "notes_on_the_results": {"notes": ["Through its 4 S, Cd shares edges with 2 Cd, and corners with 2 Cd (Cd–S–Cd 108°) and 2 Sb. Through its 5 S, Sb shares edges with 4 Sb, and corners with 2 Cd. That count leaves out Rb.", "The strongest bonds, judged by their lengths, form a three-dimensional network, which would be layers without the Sb–S bonds of 2.86 Å or more.", "No moments survive from a start with parallel spins.", "The band gap is indirect, from a point near k = (0.47, 0.31, −0.5) to the zone-boundary point k = (0.5, 0, −0.5). The least direct gap lies at the zone-boundary point k = (0.5, 0, 0). Here k is in the reciprocal axes of the conventional cell."], "on_the_method": {"known_error": "On compounds with a large volume per atom in our tests, it missed measured formation enthalpies by 0.06 eV per atom and volumes by 1.7% on average. Its competing phases and elements may have used any of our builds. Put on one zero, their energies agreed within 0.13 meV per atom in nine of ten, but about one magnetic run in fifty ended in another state."}}, "run_times": {"relaxation_and_ground_state": ["The learned potential PET-MAD, first guess at the structure, which DFT may not use (12 atoms): 10 s on 4 vCPUs (AMD EPYC).", "r²SCAN+rVV10 single point, 2 runs (12 atoms): 9 s (18 k-points) and 25 s (24 k-points, spin-polarised) on 4 vCPUs (Intel Xeon).", "r²SCAN+rVV10 single point (12 atoms, 120 k-points): 9 s on 16 vCPUs (Intel Xeon).", "r²SCAN+rVV10 relaxation (12 atoms, 24 k-points, 10 steps): 22 s on 16 vCPUs (Intel Xeon).", "r²SCAN+rVV10 single point with band energies, 2 runs (12 atoms, 30 k-points): 5 s (bands at 63 k-points) and 16 s (bands at 86 k-points) on 16 vCPUs.", "r²SCAN+rVV10 single point with band energies (12 atoms, 30 k-points, bands at 15 k-points): 19 s on 4 vCPUs (Intel Xeon).", "r²SCAN+rVV10+SOC single point with band energies (12 atoms, 18 k-points, bands at 14 k-points): 14 s on 16 vCPUs (Intel Xeon).", "Together these used 22 vCPU-minutes."]}}